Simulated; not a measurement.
{"formula": "CuGeSe3", "space_group": "P2_1/m", "property": "orbital make-up of the electronic states", "method": {"name": "r²SCAN+rVV10, with Löwdin's projections of the states", "program": "our DFT code", "known_error": "In our tests on 61 crystals, our DFT code and VASP agreed within 0.05 eV on a centre and 1 point on a share nine times in ten, but another choice of orbitals often changes a share by 10 to 60% of itself, and typically moves a centre by 0.1 eV, or by 0.3 for an early metal's d and 0.7 for a metal's p."}, "notes": ["Our DFT code projects the states on free atoms' orbitals, made orthogonal by Löwdin's method, and our own script averages over energy, so counts and shares are approximate.", "A shell's centre is the mean energy of the middle 80% of its filled states, over all its element's atoms, and its marks are the means around their 10% and 90% points. Its count includes its share of the bonds, so a formally empty shell has one too.", "Energies are from the Fermi level, and states are counted down to −12 eV, or −17 for Ge 4s, Ge 4p and Se 4p. A shell may have gaps between its marks, so its centre is a mean and needn't be a level. Weight in a distant band can pull a mark far out, and the centre too.", "Densities of states are of both spins, and are converged to about 5%, except beside narrow peaks and in dips. Those at the Fermi level are averaged over about 0.1 eV, so beside a steep edge they take in its tail.", "The rest of the states lies in shells that aren't named, such as most elements' outer s, or in no orbital, as between the atoms. Most metals' empty p shells aren't projected on, so their neighbours' counts and shares take in part of that weight.", "These states are calculated without spin–orbit coupling, which would split Se 4p."], "caution": "The crystal's structure or ground state is in some doubt; see the notes after the results.", "structure": {"cell": {"a": 6.849, "b": 3.598, "c": 9.741, "beta": 99.57}, "sites": [["Cu", "2e", 0.1746, 0.25, 0.1748], ["Ge", "2e", 0.2994, 0.25, 0.6901], ["Se", "2e", 0.0628, 0.25, 0.8457], ["Se", "2e", 0.6014, 0.25, 0.8491], ["Se", "2e", 0.7436, 0.25, 0.4693]], "relaxed_in": "r²SCAN+rVV10", "starting_structure": "a calculated one from the Alexandria database"}, "values": {"filled_shells": {"Cu 3d": {"electrons_per_atom": 9.6, "centre_eV": -2.92, "lower_mark_eV": -4.3, "upper_mark_eV": -1.8}, "Ge 4s": {"electrons_per_atom": 1.3, "centre_eV": -10.31, "lower_mark_eV": -15.1, "upper_mark_eV": -6.5}, "Ge 4p": {"electrons_per_atom": 2.3, "centre_eV": null, "lower_mark_eV": null, "upper_mark_eV": -2.7}, "Se 4p": {"electrons_per_atom": 4.5, "centre_eV": -3.33, "lower_mark_eV": -6.4, "upper_mark_eV": -1.2}}, "states_at_the_fermi_level_per_eV_per_atom": 0.27, "mean_states_per_eV_per_atom_in_ranges_from_the_fermi_level": {"−1.5 to 0 eV": 0.37, "−0.3 to 0 eV": 0.25, "0 to 0.3 eV": 0.3, "0 to 1.5 eV": 0.24}, "shares_at_the_fermi_level_percent": {"Se 4p": 66, "Cu 3d": 25, "Ge 4p": 3, "Ge 4s": 2, "the rest": 5}, "states_at_the_fermi_level_per_eV_per_atom_of_its_element": {"Cu 3d": 0.33, "Ge 4s": 0.021, "Ge 4p": 0.04, "Se 4p": 0.29}}, "ground_state": {"method": "r²SCAN+rVV10", "program": "our DFT code", "energy_above_hull_meV_per_atom": 87, "magnetic_order": "none"}, "notes_on_the_results": {"notes": ["Part of Ge 4p lies far down, among the s bands, which pull its lower mark down to −13.9 eV, and can pull its centre too, which comes out at −6.27 eV, so neither is given as a value.", "Within 1.5 eV of the Fermi level the density of states, per eV and atom and averaged over about 0.1 eV, is highest (0.99) at the lower end of that range. Within 1.5 eV of the Fermi level it is lowest (0.11) at +0.80 eV.", "The remaining notes are on the crystal's structure and ground state.", "The crystal's relaxation moved far from the starting structure."]}, "run_times": {"this_property": ["Our DFT code, r²SCAN+rVV10 single point with density of states (10 atoms, 240 k-points, 1,260-point k-mesh for the density of states): 72 s on 16 vCPUs (Intel Xeon)."]}}